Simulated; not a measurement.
{"formula": "W4Cr3", "space_group": "I4/mmm", "property": "relaxed structure and formation energy", "method": {"name": "r²SCAN", "program": "dft", "known_error": "On magnetic metals in our tests, it missed measured formation enthalpies by 0.08 eV per atom and volumes by 2% on average. Its competing phases and elements may have used any of our builds. Put on one zero, their energies agreed within 0.13 meV per atom in nine of ten, but about one magnetic run in fifty ended in another state."}, "notes": ["A learned potential took the relaxation's first steps, and DFT finished it. No distortion of lower symmetry was looked for, except any that an order of spins or orbitals brings, so the crystal may be unstable against one.", "The values with spin–orbit coupling rest on a further run, with no atom moved and the spins started along c. All the others leave it out.", "The hull is built from a list of measured and predicted phases of these elements, in the same method. Most of those were relaxed by a learned potential and then loosely by DFT, which in a few left the potential's cell as it was.", "In our tests the cohesive energies of 22 transition metals missed by 0.4 eV per atom on average, and a compound carries its elements' errors in proportion.", "The states at the Fermi level are averaged over about 0.1 eV.", "A label such as W1 counts that element's sites, in the structure's order.", "The formation energy is relative to bcc W and antiferromagnetic bcc Cr.", "Our list of phases has no other structure of this formula, so none was compared.", "r²SCAN puts the magnetic metals Cr, Fe and Co too low in energy beside many of their compounds, so one that has been made can seem unstable, most of all where that element is among its competing phases. In our tests, the formation energies of CoSb, Co₂P, Zr₂Co, HfCo₂, FeGe, FeSi and Cr₃Si lay about 0.1 to 0.2 eV per atom above measured ones, but those of Pt's alloys with Cr or Fe (CrPt₃, FePt, FePt₃ and Fe₃Pt) lay about as far below.", "r²SCAN can give a metal moments that are too large, or that the real one lacks, and can choose the wrong order."], "values": {"formation_energy_eV_per_atom": 0.172, "energy_above_hull_meV_per_atom": 172, "cohesive_energy_eV_per_atom": 5.88, "band_gap_eV": 0.0, "states_at_fermi_level_per_eV_per_atom": 0.36, "unenhanced_sommerfeld_coefficient_mJ_per_K2_per_mol_of_atoms": 0.86, "density_g_per_cm3": 14.73, "volume_Å3_per_atom": 14.36, "magnetic_order": "antiferromagnetic", "kind_of_order_is_decided_in_this_method": true, "net_moment_μB_per_formula_unit": 0.0, "formation_energy_with_spin_orbit_eV_per_atom": 0.179, "band_gap_with_spin_orbit_eV": 0.0, "states_at_fermi_level_with_spin_orbit_per_eV_per_atom": 0.3, "dimensions_of_bonding": 3, "is_polar": false, "nearest_neighbours_Å": {"Cr–Cr": 2.63, "W–Cr": 2.63}, "neighbours": {"W1": "6 Cr (4 at 2.63, 1 at 2.98 and 1 at 3.10 Å) and 8 W (4 at 2.70 and 4 at 3.07 Å)", "W2": "5 Cr (4 at 2.64 and 1 at 3.10 Å) and 9 W (4 at 2.70, 1 at 3.00 and 4 at 3.07 Å)", "Cr1": "10 W (8 at 2.64 and 2 at 3.10 Å) and 4 Cr at 3.07 Å", "Cr2": "8 Cr (4 at 2.63 and 4 at 3.07 Å) and 6 W (4 at 2.63, 1 at 2.98 and 1 at 3.10 Å)"}, "lowest_mixture_of_other_formulas": [{"formula": "W", "share_of_atoms": 0.571}, {"formula": "Cr", "share_of_atoms": 0.429}], "energy_above_that_mixture_meV_per_atom": 172}, "structure": {"cell": {"a": 3.067, "c": 21.365}, "sites": [["W", "4e", 0, 0, 0.1453], ["W", "4e", 0, 0, 0.4297], ["Cr", "2a", 0, 0, 0], ["Cr", "4e", 0, 0, 0.2847]], "relaxed_in": "r²SCAN", "before_relaxation": {"source": "a calculated one from the Alexandria database", "space_group": "I4/mmm", "cell": {"a": 3.063, "c": 21.388}, "sites": [["W", "4e", 0, 0, 0.148], ["W", "4e", 0, 0, 0.4297], ["Cr", "2a", 0, 0, 0], ["Cr", "4e", 0, 0, 0.2835]]}}, "run_times": {"relaxation_and_ground_state": ["The learned potential PET-OMat, first guess at the structure, which DFT may not use (7 atoms): 8 s on 4 vCPUs (AMD EPYC).", "r²SCAN single point, 16 runs: from 9 s (7 atoms, 324 k-points, light settings) to 51 s (14 atoms, 144 k-points, spin-polarised, light settings) on 4 vCPUs (Intel Xeon), summing to 5.9 min.", "r²SCAN single point, 6 runs (14 atoms, spin-polarised): from 13 s (200 k-points, light settings) to 41 s (512 k-points) on 16 vCPUs (Intel Xeon), summing to 2.4 min.", "r²SCAN relaxation, 2 runs (7 atoms, 400 k-points): 17 s (7 steps) and 28 s (5 steps) on 4 vCPUs (Intel Xeon).", "r²SCAN relaxation, 3 runs: from 9 s (7 atoms, 1,024 k-points, 4 steps) to 24 s (14 atoms, 196 k-points, spin-polarised, 7 steps) on 16 vCPUs (Intel Xeon), summing to 51 s.", "r²SCAN single point with band energies (14 atoms, 512 k-points, bands at 126 k-points, spin-polarised): 30 s on 16 vCPUs (Intel Xeon).", "r²SCAN single point with density of states (14 atoms, 98 k-points, 784-point k-mesh for the density of states, spin-polarised): 18 s on 16 vCPUs (Intel Xeon).", "r²SCAN+SOC single point with density of states (14 atoms, 98 k-points, 784-point k-mesh for the density of states): 85 s on 16 vCPUs (Intel Xeon).", "Together these used 1.9 vCPU-hours."]}}